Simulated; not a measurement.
{"material": "amorphous SiO₂/largely crystalline HfO₂ with an oxide layer of 75% Li and 25% Al", "family": "dipole layers between amorphous silica and largely crystalline hafnia", "design": {"dopant": "Al", "codopant": "Li", "share": 75}, "added_cations_1e14_per_cm2": {"Al": 1.81, "Li": 5.44}, "method": "Learned potentials made this structure. NEP89 quenched the two films, and PET-MAD relaxed them, and then, with every mass set to 25 u, melted the middle of the stack at 5000 K, held it at 3200 K for 4.5 ps, cooled it to 1400 K in 9 ps and then to 100 K, and relaxed it. r²SCAN at 500 eV (PAW, Γ point, dipole correction) then relaxed it for up to 12 steps, towards 0.12 eV/Å. Atoms tagged 0 stayed where the potentials put them, and those tagged 2 moved as one body. The undoped stacks' and crystalline oxides' values were calculated beforehand in the DFT code, with the same PAW files. A threshold shift is the vacuum step of a blank, which is the same stack with a layer of HfO₂, less this stack's.", "check_against_measurements": "This method missed its check: for six elements, differences between mean shifts were 0.32 V off, where 0.25 was allowed and predicting no change gives 0.44. That supports a large change's direction, and not its size. The other quantities are unchecked. Measured with Al alone, in other stacks: +40 mV for each 10¹⁴/cm² (Suarez-Segovia et al., IEEE Electron Device Letters), and +0.12 V for 0.56 nm of its oxide (Zheng et al., IEEE Transactions on Electron Devices, 2022). No measured shift was compared for Li.", "limits": "There is no silicon channel, gate metal or fixed charge, and the layer was put at the interface by hand. The potentials have no explicit long-range electrostatics. PET-MAD's energies favour large dipoles more than r²SCAN's do, so it probably exaggerates differences between layers. The slab's free faces can set its gap. The melt's height is fixed by an assumed volume for each oxide, which the added thickness mostly repeats.", "note": "This is one small glass. Its step scatters from glass to glass by 0.6 to 1.2 V, depending on the layer, so only the mean of many is a prediction. A state's shares are as the DFT code divides it among the atoms, and another division would give other shares.", "zero_of_the_shifts": "The blank only adds HfO₂ to HfO₂, which should shift nothing, yet its vacuum step lies 0.26 ± 0.05 V from that of the stack with no layer, for an unknown cause. So the zero of these shifts is unsure by about that much, and those from the blank were mostly more negative than the measured ones.", "threshold_shift_of_all_cells_V": {"mean": -0.633, "standard_error": 0.081, "cells": 126, "mean_from_the_stack_with_no_layer": -0.372}, "r2SCAN": {"vacuum_step_hafnia_less_silica_eV": -2.08, "slab_gap_eV": 3.323, "highest_filled_state_shares": {"O": 0.94, "Si": 0.05, "Hf": 0.0, "Al": 0.0, "Li": 0.01}, "lowest_empty_state_shares": {"O": 0.4, "Si": 0.0, "Hf": 0.6, "Al": 0.0, "Li": 0.0}, "threshold_shift_V": 0.239, "largest_force_left_eV_per_angstrom": 0.09, "dopants": {"Al": {"effective_coordination_number": 3.79, "oxygen_bond_angstrom": 1.749, "share_of_its_oxygens_on_Si": 0.88, "share_of_its_oxygens_on_Hf": 0.38}, "Li": {"effective_coordination_number": 3.09, "oxygen_bond_angstrom": 1.957, "share_of_its_oxygens_on_Si": 0.65, "share_of_its_oxygens_on_Hf": 0.47}}, "Si_O_Si_bridges": 37, "oxygens_on_one_Si": 23, "O_O_bonds": 0}, "structure_from_the_learned_potentials": {"cell_angstrom": [10.5, 10.5, 28.0], "elements": "O Si O Si O O Si Si O Si O Si O O O O Si O O O O Si Si O O O Si O O O O O Si O O O O Si O O O O Si O O Si Si Si O O O Si O O Si O O O O O O Si Si O O O O O Si Si Si Si O Hf O O Hf O O O Hf Hf O O O Hf O Hf O Hf O O Hf O O O O Hf O O O O O Hf Hf O O Hf Hf O O Hf Hf O Hf O O Hf O O O O O O O O Hf O Hf O Hf O O O O O O Hf O O O Hf Hf Hf Al O Li Li Li Li Al Li O O O O Li O", "tags": "00111000011111000101011110011001010101110110101111110011011000000000001111222222211212111121222212111111212122222222212111122221112212121111211111111111111111", "positions_angstrom": [[10.264, 2.8, 5.536], [2.263, 7.018, 7.081], [4.98, 8.825, 12.878], [7.984, 1.977, 10.975], [3.911, 6.654, 10.85], [3.798, 2.827, 8.326], [10.419, 5.594, 7.576], [8.931, 3.667, 6.045], [3.517, 6.931, 6.078], [6.203, 9.848, 12.631], [4.312, 1.188, 10.188], [3.587, 2.672, 9.931], [8.997, 6.54, 10.699], [6.074, 10.018, 11.008], [2.628, 7.058, 8.661], [5.298, 7.05, 7.901], [6.586, 6.3, 8.494], [8.154, 0.755, 11.929], [7.691, 7.498, 8.559], [7.895, 4.23, 14.264], [1.378, 5.684, 6.897], [10.346, 8.186, 14.208], [6.292, 1.306, 15.169], [9.306, 2.386, 10.042], [0.657, 0.206, 11.187], [4.754, 1.205, 6.384], [3.985, 2.627, 6.721], [6.815, 1.773, 9.848], [2.196, 2.494, 10.616], [5.816, 10.239, 8.355], [1.142, 0.468, 6.166], [7.516, 8.903, 12.998], [9.658, 3.0, 8.606], [5.588, 2.804, 15.185], [2.437, 2.69, 6.173], [5.411, 5.533, 12.52], [10.167, 6.987, 8.353], [7.485, 8.038, 14.385], [4.423, 3.935, 10.57], [7.893, 1.467, 15.282], [7.506, 3.908, 5.259], [1.952, 8.578, 10.588], [5.761, 0.531, 9.81], [3.308, 9.922, 7.476], [2.262, 10.256, 17.056], [5.055, 7.336, 6.314], [0.719, 9.559, 10.107], [9.091, 7.521, 9.432], [6.261, 5.721, 10.001], [7.798, 3.409, 11.805], [9.689, 8.906, 10.026], [4.935, 5.388, 10.962], [1.452, 8.335, 6.572], [1.031, 9.946, 8.573], [2.421, 7.058, 10.258], [5.941, 0.546, 13.757], [5.306, 8.948, 6.09], [1.343, 6.023, 10.79], [6.287, 6.897, 14.385], [5.923, 6.235, 5.449], [10.247, 4.506, 8.758], [1.723, 9.815, 7.151], [6.281, 4.722, 6.02], [6.855, 5.044, 7.509], [4.933, 3.802, 6.092], [8.547, 2.899, 7.428], [9.44, 5.187, 6.355], [0.447, 2.175, 8.021], [0.943, 2.064, 6.452], [4.836, 10.209, 7.049], [7.739, 4.133, 17.754], [8.872, 3.736, 13.071], [1.756, 5.129, 16.833], [9.756, 1.196, 14.876], [0.608, 6.306, 22.678], [0.603, 8.748, 22.74], [9.358, 2.36, 22.317], [2.354, 6.355, 20.719], [4.104, 6.305, 22.676], [2.355, 1.108, 20.735], [2.354, 7.601, 22.308], [2.412, 1.014, 18.567], [9.814, 4.916, 12.594], [9.354, 9.08, 20.926], [7.65, 5.101, 19.117], [5.857, 2.36, 22.317], [7.564, 7.583, 18.969], [5.58, 1.401, 18.483], [10.185, 9.82, 14.202], [2.694, 6.449, 15.52], [5.852, 6.359, 20.718], [4.218, 5.16, 15.584], [0.607, 4.943, 21.201], [2.355, 3.826, 20.92], [7.606, 8.748, 22.741], [0.606, 3.505, 22.736], [4.123, 5.481, 19.01], [9.355, 7.604, 22.31], [0.796, 2.322, 18.53], [4.136, 10.426, 19.104], [7.608, 0.153, 18.874], [0.726, 7.611, 18.648], [6.534, 3.045, 18.134], [9.362, 6.65, 18.608], [4.105, 10.195, 21.217], [5.555, 8.074, 17.642], [9.358, 6.356, 20.722], [0.256, 3.812, 17.254], [7.606, 10.196, 21.22], [5.857, 3.831, 20.922], [7.607, 1.063, 22.694], [2.356, 2.358, 22.318], [0.605, 10.195, 21.218], [9.359, 3.826, 20.918], [7.609, 4.942, 21.199], [0.609, 1.061, 22.694], [4.103, 8.746, 22.738], [9.539, 1.132, 18.595], [4.107, 1.06, 22.693], [7.211, 9.065, 15.575], [3.225, 6.977, 13.775], [9.146, 5.158, 17.187], [2.924, 7.505, 17.195], [5.856, 9.084, 20.93], [7.609, 3.505, 22.732], [5.856, 1.112, 20.735], [5.855, 7.602, 22.308], [9.863, 0.2, 16.861], [7.326, 9.078, 17.512], [0.532, 5.098, 19.095], [4.105, 4.942, 21.201], [2.354, 9.081, 20.926], [9.784, 2.425, 13.294], [9.356, 1.107, 20.736], [0.897, 7.838, 15.451], [7.604, 6.308, 22.672], [9.207, 8.244, 17.32], [0.656, 9.053, 17.191], [0.269, 7.654, 12.777], [5.854, 0.572, 16.644], [4.105, 3.503, 22.734], [6.099, 4.793, 14.875], [2.231, 6.203, 18.593], [5.92, 6.373, 18.538], [4.821, 7.16, 13.173], [0.574, 10.302, 19.105], [9.464, 9.996, 12.068], [0.505, 2.091, 11.212], [4.186, 3.446, 16.516], [2.533, 0.682, 11.184], [10.435, 6.272, 11.764], [3.944, 9.134, 17.453], [6.658, 5.156, 16.85], [0.38, 2.6, 15.758], [3.831, 2.302, 18.011], [8.95, 7.399, 14.573], [7.802, 5.206, 11.097], [8.891, 2.901, 17.822]]}, "structure_after_r2SCAN": {"cell_angstrom": [10.5, 10.5, 28.0], "elements": "O Si O Si O O Si Si O Si O Si O O O O Si O O O O Si Si O O O Si O O O O O Si O O O O Si O O O O Si O O Si Si Si O O O Si O O Si O O O O O O Si Si O O O O O Si Si Si Si O Hf O O Hf O O O Hf Hf O O O Hf O Hf O Hf O O Hf O O O O Hf O O O O O Hf Hf O O Hf Hf O O Hf Hf O Hf O O Hf O O O O O O O O Hf O Hf O Hf O O O O O O Hf O O O Hf Hf Hf Al O Li Li Li Li Al Li O O O O Li O", "tags": "00111000011111000101011110011001010101110110101111110011011000000000001111222222211212111121222212111111212122222222212111122221112212121111211111111111111111", "positions_angstrom": [[10.264, 2.8, 5.536], [2.263, 7.018, 7.081], [4.938, 8.718, 12.816], [7.983, 1.95, 10.958], [3.895, 6.597, 10.862], [3.798, 2.827, 8.326], [10.419, 5.594, 7.576], [8.931, 3.667, 6.045], [3.517, 6.931, 6.078], [6.152, 9.739, 12.577], [4.29, 1.15, 10.18], [3.566, 2.635, 9.916], [8.983, 6.482, 10.678], [6.057, 9.971, 10.974], [2.628, 7.058, 8.661], [5.298, 7.05, 7.901], [6.586, 6.3, 8.494], [8.167, 0.724, 11.906], [7.691, 7.498, 8.559], [7.889, 4.14, 14.246], [1.378, 5.684, 6.897], [10.32, 8.056, 14.116], [6.263, 1.184, 15.097], [9.304, 2.354, 10.027], [0.664, 0.167, 11.186], [4.754, 1.205, 6.384], [3.985, 2.627, 6.721], [6.788, 1.76, 9.862], [2.176, 2.457, 10.604], [5.816, 10.239, 8.355], [1.142, 0.468, 6.166], [7.475, 8.801, 12.922], [9.658, 3.0, 8.606], [5.556, 2.672, 15.085], [2.437, 2.69, 6.173], [5.415, 5.436, 12.491], [10.167, 6.987, 8.353], [7.455, 7.927, 14.306], [4.415, 3.876, 10.574], [7.861, 1.36, 15.222], [7.506, 3.908, 5.259], [1.934, 8.526, 10.593], [5.746, 0.514, 9.803], [3.308, 9.922, 7.476], [2.202, 10.053, 16.954], [5.055, 7.336, 6.314], [0.724, 9.525, 10.098], [9.086, 7.495, 9.431], [6.24, 5.703, 9.992], [7.81, 3.384, 11.789], [9.686, 8.876, 10.041], [4.919, 5.331, 10.934], [1.452, 8.335, 6.572], [1.031, 9.946, 8.573], [2.413, 7.015, 10.248], [5.902, 0.431, 13.694], [5.306, 8.948, 6.09], [1.346, 5.948, 10.735], [6.252, 6.798, 14.335], [5.923, 6.235, 5.449], [10.247, 4.506, 8.758], [1.723, 9.815, 7.151], [6.281, 4.722, 6.02], [6.855, 5.044, 7.509], [4.933, 3.802, 6.092], [8.547, 2.899, 7.428], [9.44, 5.187, 6.355], [0.447, 2.175, 8.021], [0.943, 2.064, 6.452], [4.836, 10.209, 7.049], [7.685, 3.946, 17.643], [8.884, 3.674, 13.057], [1.709, 4.913, 16.736], [9.71, 1.048, 14.775], [0.553, 6.099, 22.575], [0.548, 8.541, 22.637], [9.303, 2.153, 22.214], [2.299, 6.148, 20.616], [4.048, 6.098, 22.573], [2.3, 0.9, 20.632], [2.299, 7.394, 22.205], [2.358, 0.809, 18.458], [9.851, 4.852, 12.613], [9.299, 8.873, 20.823], [7.604, 4.893, 19.018], [5.802, 2.153, 22.214], [7.512, 7.366, 18.876], [5.513, 1.228, 18.375], [10.15, 9.683, 14.116], [2.617, 6.262, 15.406], [5.796, 6.152, 20.616], [4.154, 4.982, 15.447], [0.552, 4.735, 21.098], [2.3, 3.618, 20.817], [7.551, 8.541, 22.638], [0.55, 3.297, 22.633], [4.074, 5.275, 18.919], [9.3, 7.396, 22.207], [0.734, 2.119, 18.45], [4.078, 10.234, 19.002], [7.55, -0.048, 18.79], [0.685, 7.399, 18.528], [6.48, 2.859, 18.036], [9.316, 6.443, 18.512], [4.05, 9.987, 21.114], [5.512, 7.873, 17.538], [9.303, 6.148, 20.62], [0.207, 3.612, 17.175], [7.551, 9.989, 21.117], [5.802, 3.623, 20.819], [7.551, 0.855, 22.591], [2.301, 2.15, 22.215], [0.55, 9.987, 21.115], [9.304, 3.619, 20.815], [7.554, 4.735, 21.096], [0.554, 0.854, 22.591], [4.048, 8.539, 22.635], [9.481, 0.941, 18.494], [4.051, 0.853, 22.59], [7.205, 8.944, 15.507], [3.198, 6.886, 13.72], [9.093, 4.968, 17.081], [2.908, 7.273, 17.087], [5.801, 8.877, 20.827], [7.554, 3.298, 22.629], [5.801, 0.904, 20.632], [5.799, 7.395, 22.205], [9.792, 0.016, 16.767], [7.283, 8.876, 17.446], [0.481, 4.891, 18.995], [4.05, 4.734, 21.098], [2.299, 8.873, 20.824], [9.788, 2.355, 13.266], [9.301, 0.9, 20.634], [0.839, 7.677, 15.372], [7.548, 6.1, 22.569], [9.151, 8.046, 17.245], [0.582, 8.872, 17.107], [0.29, 7.544, 12.701], [5.805, 0.433, 16.544], [4.05, 3.296, 22.631], [6.042, 4.662, 14.763], [2.188, 5.992, 18.476], [5.863, 6.168, 18.431], [4.791, 7.06, 13.131], [0.51, 10.092, 19.003], [9.417, 9.909, 11.954], [0.483, 2.035, 11.182], [4.06, 3.228, 16.32], [2.527, 0.664, 11.189], [10.434, 6.172, 11.698], [3.898, 8.94, 17.291], [6.602, 4.982, 16.755], [0.376, 2.372, 15.71], [3.761, 2.103, 17.886], [8.916, 7.272, 14.449], [7.708, 5.242, 11.191], [8.836, 2.713, 17.736]]}, "run_times": ["melt and quench of 2 cells with the learned potential PET-MAD, 64 runs (158 atoms): 1,994 to 8,509 s each on 4 vCPUs (AMD EPYC, Intel Xeon).", "r²SCAN relaxation, 126 runs (158 atoms): 89 to 1,089 s each on 16 vCPUs (AMD EPYC, Intel Xeon).", "HSE06 single point, 4 runs (158 atoms): 384 to 628 s each on 16 vCPUs (AMD EPYC, Intel Xeon)."]}